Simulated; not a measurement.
{"formula": "MnPS3", "space_group": "C2/m", "property": "core-level shift in X-ray photoemission", "of": {"line": "P 2p", "reference": "CoP, in space group 62"}, "method": {"name": "r²SCAN without spin–orbit coupling, with a core electron taken out of one atom in a supercell of 50 atoms, and the valence electrons relaxed (ΔSCF). Our own script subtracts the reference crystal's result", "program": "VASP 6.6.1, with our DFT code and pydefect 0.10.1 for a charged supercell's images", "known_error": "Our only tests on magnets were ten lines of Fe, Co, Ni, NiO, Co₃Sn₂S₂, CuBi₂O₄ and VN (to which r²SCAN gives moments), of which divalent Cu's lay 1.5 eV below the measured one, and the others from 0.7 below to 0.4 above, while in ionic oxides without moments most lines were about 1 eV too high."}, "notes": ["The spins were started in the crystal's antiferromagnetic order. The reference, CoP, is calculated with no moments allowed, so any shift includes what the moments themselves do.", "The hole leaves the supercell charged. The screening part includes a correction of +0.33 eV for its periodic images, with the electrons' permittivity of 4.5 to 7.1 that our DFT code gives in PBEsol+U.", "Counted from the valence band's top, as the known error's measurements of such crystals are too, a shift tells as much of that top as of the atom's charge. Counted from the Fermi level, as most spectra are, the line would lie higher by up to that top's real distance from the conduction band. The top is r²SCAN's, whose error differs between kinds of state, so a small shift between two crystals with unlike tops may be the functional's.", "A positive shift is a higher binding energy than the reference's. The initial-state part is from the level's depth in the ground state, and the screening part is positive where the hole is screened less well than in the reference. Satellites, vibrations and surfaces are left out.", "The level's depth is from the crystal's own cell, and the screening part from two runs of the supercell with the same settings, with the hole and without. There the hole's atom is a species of its own, and the others may have softer PAW files.", "The reference was calculated at its measured structure.", "The remaining notes are on the crystal's structure and ground state.", "Without a U, the gap in r²SCAN+rVV10 of a compound with moments on an open d shell can be several times too narrow.", "r²SCAN+rVV10 can choose the wrong magnetic order, or give one to a crystal that really has none."], "structure": {"cell": {"a": 6.03, "b": 10.45, "c": 6.781, "beta": 107.02}, "sites": [["Mn", "4g", 0, 0.1673, 0], ["P", "4i", 0.4438, 0, 0.8305], ["S", "4i", 0.2558, 0, 0.248], ["S", "8j", 0.2449, 0.3373, 0.2497]], "relaxed_in": "r²SCAN+rVV10", "starting_structure": "a calculated one from the Materials Project"}, "values": {"binding_energy_from_the_valence_band_top_eV": 130.92, "binding_energy_shift_eV": 1.42, "initial_state_part_eV": 0.46, "screening_part_eV": 0.96, "counted_from": "the valence band's top", "reference_counted_from": "the Fermi level"}, "ground_state": {"method": "r²SCAN+rVV10", "program": "our DFT code", "energy_above_hull_meV_per_atom": 0, "magnetic_order": "antiferromagnetic"}, "run_times": {"this_property": ["Our DFT code, PBEsol+U DFPT permittivity and Born charges with their ground state (10 atoms, 100 k-points, further k-points of its own for the field's response, spin-polarised): 46 s on 16 vCPUs (AMD EPYC).", "pydefect, image-charge correction: 2 s on 4 vCPUs (AMD EPYC).", "Its runs, timed or not, include those on its reference."]}}